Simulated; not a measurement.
{"formula": "Nb3MoRu2", "space_group": "Cmmm", "property": "Bader charges", "method": {"name": "r²SCAN, with Bader's analysis of the density", "program": "our DFT code", "known_error": "In our tests on over 100 crystals, our DFT code's and VASP's mean charges of an element differed by 0.01 e in the median, and by about 0.3 e at most, in perchlorates, where our DFT code's match a calculation with all the electrons."}, "notes": ["Sites are numbered by element in the order of the structure's list, and are given only where an element's atoms differ by 0.05 e or more.", "A Bader charge is not an oxidation state: in a salt it's usually smaller, and in an alloy it also counts how the atoms share the space.", "Our own script averages the atoms' charges, and gives any maximum of the density on a bond between two like atoms of a non-metal or metalloid to those atoms.", "Electrons between the atoms, as in an electride, count as an atom's unless the density has a maximum there."], "values": {"mean_charges_e": {"Nb": 0.99, "Mo": -0.52, "Ru": -1.22}, "charges_of_unlike_sites_e": {"Nb1": 0.9, "Nb2": 1.03}, "mean_basin_volumes_Å3": {"Nb": 13.7, "Mo": 17.2, "Ru": 18.9}}, "structure": {"cell": {"a": 4.481, "b": 13.487, "c": 3.184}, "sites": [["Nb", "2a", 0, 0, 0], ["Nb", "4i", 0, 0.3361, 0], ["Mo", "2c", 0.5, 0, 0.5], ["Ru", "4j", 0, 0.1696, 0.5]], "relaxed_in": "r²SCAN", "starting_structure": "a calculated one from the Alexandria database"}, "ground_state": {"method": "r²SCAN", "program": "our DFT code", "energy_above_hull_meV_per_atom": 15, "magnetic_order": "none"}, "run_times": {"this_property": ["Our DFT code, r²SCAN single point with Bader charges (6 atoms, 936 k-points): 36 s on 4 vCPUs (AMD EPYC)."]}}